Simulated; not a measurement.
{"formula": "Mg2Cd3TeS4", "space_group": "I-4m2", "property": "point defect", "of": {"defect": "S on Te's site"}, "method": {"name": "DD-RSH-CAM supercell at one k-point, with the atoms held where r²SCAN+rVV10 left them after a search in PBEsol, and corrected for its size", "program": "VASP 6.6.1, with our DFT code for the band gap and the permittivities, and pydefect 0.10.1 for the correction"}, "notes": ["Charges from +2 to −2 were calculated, in a supercell of 90 atoms whose images lie 12.6 Å apart. There, at one mean-value k-point, away from Γ, VASP relaxed 16 defect structures with PBEsol, and then, with r²SCAN+rVV10, the best at each charge that the defect held. A relaxation stops, often at its first step in the second functional, once it is predicted to gain under 4 meV more in the first or 8 meV in the second, and that gain is counted. One that runs out of steps may have up to 50 meV left. The size correction (after Kumagai and Oba) uses a static permittivity of 8.2 to 8.3 by axis.", "An electron that might trap itself beside it wasn't sought. Only the nearest neighbours are listed, so longer bonds may be left out.", "The remaining notes are on the crystal's structure and ground state.", "The gap in r²SCAN+rVV10 is typically 20 to 30% too narrow, by our tests."], "values": {"host_band_gap_eV": 2.31, "stable_charges": [0], "transition_levels": []}, "structure": {"cell": {"a": 4.211, "c": 28.906}, "sites": [["Mg", "4e", 0, 0, 0.4066], ["Cd", "2a", 0, 0, 0], ["Cd", "4e", 0, 0, 0.1875], ["Te", "2c", 0, 0.5, 0.25], ["S", "4f", 0, 0.5, 0.0495], ["S", "4f", 0, 0.5, 0.6375]], "relaxed_in": "r²SCAN+rVV10", "starting_structure": "a calculated one, made by putting other elements into a structure from the Materials Project or the Crystallography Open Database and relaxing it with the learned potential PET-OMat"}, "ground_state": {"method": "r²SCAN+rVV10", "program": "our DFT code", "energy_above_hull_meV_per_atom": 51, "magnetic_order": "none"}, "notes_on_the_results": {"notes": ["VASP then ran DD-RSH-CAM on one of the defect's structures and on the perfect cell, with the atoms held. Those are the states that were stable in r²SCAN or might become so, and the hybrid hasn't tested any other charge. The valence-band top is the perfect cell's highest level, moved by r²SCAN's step from its k-point to the true top, and the gap of 2.3 eV is DD-RSH-CAM's by our DFT code. These values leave out spin–orbit coupling, which narrows the ground state's gap by 0.09 eV. DD-RSH-CAM's share of exact exchange falls from 100% at short range to 19% at long range, which is the inverse of the crystal's electronic permittivity, and is half way between at 0.4 Å.", "The defect is neutral at every Fermi level, with no level found in the gap. No positive state was found to be stable in the gap. No negative state was found to be stable in the gap.", "Counting from the valence-band top, the study from r²SCAN+rVV10's energies, in HSE06's gap of 1.8 eV, has no level in the gap.", "At a charge of 0, it has 4 Cd at 2.56 Å, where Te had 4 Cd at 2.77 Å."], "on_the_method": {"known_error": "This sort of defect wasn't checked systematically, but donors' levels deeper than 0.1 eV were 0.4 eV from measured ones on average, and anion vacancies' 0.2 eV."}}, "run_times": {"this_property": ["Our DFT code, r²SCAN DFPT permittivity and Born charges with their ground state (10 atoms, 128 k-points, further k-points of its own for the field's response): 3.4 min on 4 vCPUs (Intel Xeon Platinum 8488C).", "Our DFT code, RPA@r²SCAN dielectric matrix at one q-point with its ground state (10 atoms, 9 k-points, 1,069 empty bands, 150 eV screening cutoff): 57 s on 16 vCPUs (AMD EPYC).", "Our DFT code, DD-RSH-CAM single point (10 atoms, 81 k-points): 75 s on 16 vCPUs (AMD EPYC).", "Our DFT code, DD-RSH-CAM's screened stand-in single point with band energies (10 atoms, 81 k-points, bands at 1 k-point): 1.7 min on 16 vCPUs (AMD EPYC).", "Our DFT code, r²SCAN single point, 2 runs (10 atoms): 8 s (49 k-points) and 33 s (243 k-points) on 4 vCPUs (Intel Xeon).", "Our DFT code, r²SCAN single point with band energies, 2 runs (10 atoms, 49 k-points): 5 s (bands at 8 k-points) and 15 s (bands at 34 k-points) on 4 vCPUs (AMD EPYC).", "Our DFT code, HSE06 single point with band energies (10 atoms, 81 k-points, bands at 1 k-point): 97 s on 16 vCPUs (AMD EPYC).", "Our DFT code, r²SCAN single point with band energies (10 atoms, 81 k-points, bands at 4 k-points): 11 s on 4 vCPUs (AMD EPYC).", "Our DFT code, r²SCAN DFPT Γ-point phonons, permittivity and Born charges with their ground state (10 atoms, 81 k-points, 200-point k-mesh for the density and further k-points of its own for the field's response): 67 s on 16 vCPUs (AMD EPYC).", "pydefect, finite-size charge corrections, 15 runs: 2 to 5 s each on 4 vCPUs (AMD EPYC), summing to 45 s.", "Its runs, timed or not, include those on the perfect crystal, and the semilocal search for the defect's structures."]}}